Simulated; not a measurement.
{"step": "Ta(CH3)2* + H* → Ta(CH3)* + CH4*", "face": "Al₃Ta(110)", "about": "Part of a network of reactions for the thermal atomic layer deposition of Al3Ta on itself. The slab was cut from the crystal at rev-vdW-DF2's lattice (a = 3.846, c = 8.550 Å), and is 8.1 Å thick, with its lowest 57% of atoms held and Al outermost. In rev-vdW-DF2 it had the lowest surface energy of 23 endings of 9 low-index faces that aren't polar, each in its smallest cell, at chemical potentials midway between those of the film's equilibria with its two neighbouring solids. In rev-vdW-DF2's tests of this slab with Cl, CO and an adatom, a finer k-mesh than the energies' moved an energy of adsorption by up to 0.01 eV (0.7%), a wider cell (where the site was the same) by 0.01 eV (0.6%), and more held layers by 0.04 eV (2.3%), where the percentages are of those energies' mean size.", "method": "Plane-wave PAW DFT in our DFT code. rev-vdW-DF2 made the structures and vibrations, from starts that learned potentials proposed, and r²SCAN+rVV10, optB88-vdW and RPBE are single points on those structures. optB88-vdW is close kin to rev-vdW-DF2, so their agreement shows little, and RPBE has no dispersion, so it binds large fragments too weakly. A star marks what is adsorbed. Each fragment is alone in its cell on a clean face, where a film that grows is crowded and rough. Energies are electronic, with no zero-point energy unless they say so. The slab is Al66Ta18, with its lowest 48 atoms held, in a cell of 1.40 nm² by 25 Å, with a dipole correction. Its k-mesh is 2×2 shifted for structures and 3×3 for energies, which are extrapolated from a Gaussian smearing of 0.2 eV. Each energy had a search for lower electronic states. rev-vdW-DF2's also tested for a magnet, and the other methods have spin only where it found one. Wavenumbers are with the slab held still, so by the reduced mass the stretch of a bond to one of its atoms is too low, by up to about half where that atom is much the lighter. Reactants and products are each at their lowest found, and apart, from runs that aren't among those timed here. Atoms count as bonded within 1.22 times the sum of their covalent radii plus 0.1 Å, and hollows of different stacking aren't told apart.", "search": "The learned potential PET-MAD began 36 scans and 80 guesses with the bonds half made, and refined the lowest, which it also tried at 24 other places. Another learned potential climbed from 32 copies of the lowest tops. DFT tried 1 of the lowest paths, and a lower one may exist. Moves between sites and conformers are taken to be faster than the step. One calculator jumped between all these structures, which is the likely cause of any warning on its trajectory's energy.", "known_errors": ["Against 15 barriers of small molecules on Ru, Rh, Ir and NiAl, derived from measurements (three are those of functionals that match molecular beams, one of them RPBE), the mean absolute error was 0.41 eV (46% of the mean size) in rev-vdW-DF2, 0.50 (55%) in r²SCAN+rVV10, 0.35 (39%) in optB88-vdW and 0.16 (18%) in RPBE. On average rev-vdW-DF2 put the 7 from the gas 0.56 eV (77%) too low, the 5 splittings on the surface 0.29 eV (31%) too low and the 3 recombinations 0.28 eV (22%) too high. In rev-vdW-DF2, 29 differences between them of over 0.2 eV (0.87 on average) were 58% off, and 86% had the right sign. So rev-vdW-DF2 missed our pass mark (0.2 eV and 25%, with differences under 50% off and 85% right in sign). RPBE met it. Trends between faces are barely tested. No measured case had a halogen, a precursor or a large ligand, or was on Mo or a silicide.", "In all 26 whole reactions that were checked against tabulated enthalpies (of metal halides, carbonyls and RuO₄), all four methods put the way from the gaseous precursor to the film too far uphill, by a mean 1.6 to 1.9 eV a molecule (47% to 57% of the mean size). Their spread doesn't show this error, and how it's shared among the steps is unknown.", "A random 162 steps were searched again on PET-MAD alone, about three times as hard and from another seed. In rev-vdW-DF2 its top was over 0.1 eV lower (about 14% of a typical barrier) in 24, and that much higher in 11. Only 10 of the lower ones were converged saddles that lead to the products, and those were at most 0.5 eV lower.", "As a test of the program alone, VASP made r²SCAN+rVV10 single points on the same structures for 1099 steps of smaller fragments without spin. Its barriers differed from our DFT code's by a mean 0.004 eV (0.6% of their mean size), and by at most 0.03."], "outcome": "The top is a saddle that was converged on DFT's forces, with a negative curvature along its mode. DFT relaxations from its two sides gave the structures before and after it. Those could stop at 0.05 eV/Å, so either may be a shelf and no true minimum.", "top_above_the_reactants_eV": {"rev-vdW-DF2": 0.73, "r²SCAN+rVV10": 0.65, "optB88-vdW": 0.81, "RPBE": 0.7, "range": "0.16 eV, 22% of their mean size (0.16 eV without RPBE)"}, "reaction_energy_eV": {"rev-vdW-DF2": 0.0, "r²SCAN+rVV10": 0.06, "optB88-vdW": 0.0, "RPBE": -0.2, "range": "0.26 eV, of values near zero (0.06 eV without RPBE)", "signs": "differ, but only by RPBE's"}, "rates": {"about": "By transition-state theory, at kT/h over the highest in free energy of the top and the two sides, with no tunnelling, diffusion or count of equivalent paths. Where two fragments meet, a constant is per site, and is to be multiplied by both coverages. The adsorbate's atoms vibrate harmonically on a rigid slab, with imaginary modes and those under 50 cm⁻¹ raised to that, which understates the entropy of what is loosely bound.", "°C": [200, 300, 400], "forward": {"rev-vdW-DF2_zero_point_change_to_the_top_eV": 0.05, "rev-vdW-DF2_prefactor_over_the_top_at_300_°C_per_s": "3.8e+12", "log10_rate_constant_per_s": {"rev-vdW-DF2": [4.2, 5.7, 6.7], "r²SCAN+rVV10": [5.1, 6.4, 7.4], "optB88-vdW": [3.4, 5.0, 6.1], "RPBE": [4.6, 6.0, 6.9], "range": [1.7, 1.4, 1.3], "range_without_RPBE": [1.7, 1.4, 1.3]}}, "backward": {"rev-vdW-DF2_zero_point_change_to_the_top_eV": -0.09, "rev-vdW-DF2_prefactor_over_the_top_at_300_°C_per_s": "9.3e+09", "log10_rate_constant_per_s": {"rev-vdW-DF2": [3.2, 4.3, 5.1], "r²SCAN+rVV10": [4.7, 5.6, 6.2], "optB88-vdW": [2.4, 3.6, 4.5], "RPBE": [1.4, 2.8, 3.8], "range": [3.3, 2.8, 2.4], "range_without_RPBE": [2.3, 2.0, 1.7]}}}, "in_rev-vdW-DF2": {"apart": {"Ta(CH3)2*": "Ta to 4 Al and 1 Ta", "H*": "H to 2 Al", "Ta(CH3)*": "Ta to 5 Al and 1 Ta", "CH4*": "no bond to the slab"}, "along_the_path": {"before": {"eV_against_the_top_on_the_structures_mesh": -0.87, "parting_Ta1–C2_Å": 2.2, "forming_C2–H10_Å": 2.48, "bonded": "Ta to 5 Al and 1 Ta; C to 1 Al; H to 1 Al"}, "top": {"eV_against_the_top_on_the_structures_mesh": 0.0, "parting_Ta1–C2_Å": 2.38, "forming_C2–H10_Å": 1.43, "bonded": "Ta to 5 Al and 1 Ta; C to 1 Al"}, "after": {"eV_against_the_top_on_the_structures_mesh": -0.71, "parting_Ta1–C2_Å": 4.38, "forming_C2–H10_Å": 1.1, "bonded": "Ta to 5 Al"}}, "at_the_top": {"bonds_to_the_slab_Å": {"Ta1–Al(s)": [2.57, 2.71, 2.72, 2.74, 2.75], "Ta1–Ta(s)": [3.65], "C6–Al(s)": [2.37]}, "own_bonds_Å": {"Ta1–C2": 2.38, "Ta1–C6": 2.31, "Ta1–H10": 1.85}, "bader_charge_e": -1.2, "bader_charges_e": {"Ta1": -0.14, "C2": -0.3, "C6": -0.6}, "work_function_eV": {"clean": 4.01, "with_it": 3.9}, "d_band_centre_of_the_bonded_atoms_when_clean_eV": 0.47, "largest_move_of_a_slab_atom_Å": 0.29, "wavenumbers_cm-1": "963i 54 86 98 117 132 151 170 241 317 357 382 422 500 596 837 848 1167 1182 1350 1362 1392 1411 1770 2815 2867 2922 2967 3007 3011", "structure_Å": "Ta1 0.00 0.00 1.23; C2 -0.77 -0.51 3.43; H3 0.21 -0.53 3.93; H4 -1.26 0.45 3.61; H5 -1.39 -1.30 3.88; C6 1.22 1.53 2.45; H7 1.91 0.76 2.86; H8 0.54 1.88 3.26; H9 1.89 2.40 2.27; H10 -1.08 -1.15 2.19; Ta(s) 2.68 0.02 -1.25; Al(s) -0.05 -0.01 -1.34; Al(s) -1.40 -2.10 0.16; Al(s) 1.30 2.12 0.16; Al(s) 1.29 -2.10 0.09; Al(s) -1.38 2.08 0.07"}}, "notes_on_the_results": {"doubts": ["The minimum just before the top, with the reactants side by side, lies 0.17 eV below them apart, so the barrier from there is that much higher."]}, "run_times": ["a search for a fragment's poses with the learned potential PET-MAD (93 atoms): 374 s on 16 vCPUs (AMD EPYC).", "a search for a step's saddles with the learned potential PET-MAD (94 atoms): 5,109 s on 16 vCPUs (AMD EPYC).", "rev-vdW-DF2 search for a saddle and its ends in our DFT code, with the learned potential PET-MAD choosing the steps, 2 runs (94 atoms): 1,050 to 1,731 s each on 16 vCPUs (Intel Xeon).", "rev-vdW-DF2 relaxation of a slab in our DFT code (84 atoms): 35 s on 16 vCPUs (AMD EPYC).", "rev-vdW-DF2 single point on a slab in our DFT code, with a search for lower electronic states, 3 runs (84 to 94 atoms): 18 to 240 s each on 16 vCPUs (AMD EPYC).", "r²SCAN+rVV10 single point on a slab in our DFT code, with a search for lower electronic states, 2 runs (84 to 94 atoms): 126 to 452 s each on 16 vCPUs (AMD EPYC, Intel Xeon).", "optB88-vdW single point on a slab in our DFT code, with a search for lower electronic states, 2 runs (84 to 94 atoms): 29 to 53 s each on 16 vCPUs (AMD EPYC).", "RPBE single point on a slab in our DFT code, with a search for lower electronic states, 2 runs (84 to 94 atoms): 28 to 65 s each on 16 vCPUs (AMD EPYC, Intel Xeon).", "searches for saddles and their ends with a learned potential, and not DFT (94 atoms): 6 s on one shared H100.", "rev-vdW-DF2 force constants of an adsorbate by finite differences in our DFT code, 2 runs (94 atoms): 666 to 1,093 s each on 16 vCPUs (Intel Xeon)."]}